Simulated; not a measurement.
{"formula": "Cr3FeAl2", "space_group": "P4mm", "property": "band gap", "method": {"name": "HSE06, without phonons or spin–orbit coupling", "program": "dft", "known_error": "In our tests HSE06 closed several narrow gaps, of up to 0.3 eV, and an optical one of 0.75 eV. A zero can also be false where the real crystal has a lower symmetry."}, "notes": ["The remaining notes are on the crystal's structure and ground state.", "r²SCAN puts the magnetic metals Cr, Fe and Co too low in energy beside many of their compounds, so one that has been made can seem unstable, most of all where that element is among its competing phases.", "r²SCAN can give a metal moments that are too large, or that the real one lacks, and can choose the wrong order.", "r²SCAN's large moments on Cr made several metals' volumes over 5% too large in our tests."], "values": {"band_gap_eV": 0.0}, "structure": {"cell": {"a": 2.996, "c": 8.773}, "sites": [["Cr", "1a", 0, 0, 0], ["Cr", "1a", 0, 0, 0.3492], ["Cr", "1b", 0.5, 0.5, 0.4943], ["Fe", "1b", 0.5, 0.5, 0.8504], ["Al", "1a", 0, 0, 0.6849], ["Al", "1b", 0.5, 0.5, 0.1675]], "relaxed_in": "r²SCAN", "starting_structure": "a guess, made by putting other elements into another crystal's structure, and relaxing or resizing it with learned potentials"}, "ground_state": {"method": "r²SCAN", "program": "dft", "energy_above_hull_meV_per_atom": 130, "band_gap_eV": 0.0, "magnetic_order": "ferrimagnetic"}, "notes_on_the_results": {"notes": ["Neither spin has a gap at the Fermi level in HSE06."]}, "run_times": {"this_property": ["HSE06 single point with band energies (6 atoms, 243 k-points, bands at 10 k-points, spin-polarised): 57 s on 16 vCPUs (AMD EPYC).", "HSE06 single point (6 atoms, 243 k-points, spin-polarised): 42 s on 16 vCPUs (AMD EPYC).", "Together these used 26 vCPU-minutes."]}}